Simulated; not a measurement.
{"formula": "Sr4FeIrO8", "space_group": "Cmmm", "property": "relaxed structure and formation energy", "method": {"name": "r²SCAN+U (U = 2.5 eV on Fe)", "program": "dft", "known_error": "On oxides and halides with a U in our tests, it missed measured formation enthalpies by 0.03 eV per atom and volumes by 1% on average. Its competing phases and elements may have used one too. Put on one zero, their energies agreed within 0.13 meV per atom in nine of ten, but about one magnetic run in fifty ended in another state."}, "notes": ["A learned potential took the relaxation's first steps, and DFT finished it. No distortion of lower symmetry was looked for, except any that an order of spins or orbitals brings, so the crystal may be unstable against one.", "The hull is built from a list of measured and predicted phases of these elements, in the same method. Most of those were relaxed by a learned potential and then loosely by DFT, which in a few left the potential's cell as it was.", "The energies of the metals with a U, and of O₂, F₂ and Cl₂, each have a shift that is fitted to measured formation enthalpies.", "The states at the Fermi level are averaged over about 0.1 eV.", "A label such as Sr1 counts that element's sites, in the structure's order.", "The formation energy is relative to fcc Sr (ferromagnetic in r²SCAN, unlike the real metal; the moments lower that metal by about 8 meV per Sr atom), Fe's fitted energy, fcc Ir and O₂'s fitted energy.", "Our list of phases has no other structure of this formula, so none was compared.", "The calculation leaves out spin–orbit coupling, which is strong on Ir, and can change or remove the moments, and with them the order and any gap.", "r²SCAN+U can choose the wrong magnetic order, or give one to a crystal that really has none."], "caution": "Some of these results are doubtful; see the notes after them.", "structure": {"cell": {"a": 5.547, "b": 12.523, "c": 5.576}, "sites": [["Sr", "4i", 0, 0.355, 0], ["Sr", "4j", 0, 0.1431, 0.5], ["Fe", "2a", 0, 0, 0], ["Ir", "2c", 0.5, 0, 0.5], ["O", "4i", 0, 0.1613, 0], ["O", "4j", 0, 0.3407, 0.5], ["O", "8o", 0.2529, 0, 0.2529]], "relaxed_in": "r²SCAN+U (U = 2.5 eV on Fe)", "before_relaxation": {"source": "a calculated one, made by putting other elements into a structure from the Materials Project or the Crystallography Open Database and relaxing it with the learned potential PET-OMat", "space_group": "Cmmm", "cell": {"a": 5.597, "b": 12.676, "c": 5.596}, "sites": [["Sr", "4i", 0, 0.3539, 0], ["Sr", "4j", 0, 0.1443, 0.5], ["Fe", "2a", 0, 0, 0], ["Ir", "2c", 0.5, 0, 0.5], ["O", "4i", 0, 0.1612, 0], ["O", "4j", 0, 0.3394, 0.5], ["O", "8o", 0.2524, 0, 0.2537]]}}, "values": {"formation_energy_eV_per_atom": -2.437, "energy_above_hull_meV_per_atom": 0, "band_gap_eV": 0.0, "states_at_fermi_level_per_eV_per_atom": 0.39, "unenhanced_sommerfeld_coefficient_mJ_per_K2_per_mol_of_atoms": 0.92, "density_g_per_cm3": 6.23, "volume_Å3_per_atom": 13.83, "magnetic_order": "ferromagnetic", "kind_of_order_is_decided_in_this_method": false, "net_moment_μB_per_formula_unit": 7.0, "dimensions_of_bonding": 3, "is_polar": false, "nearest_neighbours_Å": {"Ir–O": 1.94, "Fe–O": 1.99, "Sr–O": 2.43}, "neighbours": {"Sr1 and Sr2": "9 O at 2.43 to 2.80 Å", "Fe": "6 O (4 at 1.99 and 2 at 2.02 Å) [FeO₆ octahedron]", "Ir": "6 O (4 at 1.94 and 2 at 2.00 Å) [IrO₆ octahedron]", "O1": "1 Fe at 2.02 Å and 5 Sr (1 at 2.43, 2 at 2.78 and 2 at 2.80 Å)", "O2": "1 Ir at 2.00 Å and 5 Sr (1 at 2.47, 2 at 2.78 and 2 at 2.79 Å)", "O3": "1 Ir at 1.94 Å, 1 Fe at 1.99 Å (Ir–O–Fe 180°) and 4 Sr (2 at 2.66 and 2 at 2.68 Å)"}, "shortest_distances_of_other_pairs_Å": {"Sr–Ir": 3.3, "Sr–Fe": 3.31, "Sr–Sr": 3.58, "Fe–Ir": 3.93}, "lowest_mixture_of_other_formulas": [{"formula": "Sr6FeIr2O12", "space_group": "C2/m", "share_of_atoms": 0.5, "formation_energy_eV_per_atom": -2.396, "structure_is_by_analogy": true}, {"formula": "Sr3Fe2O6", "space_group": "I4/mmm", "share_of_atoms": 0.262, "formation_energy_eV_per_atom": -2.55, "structure_is_from": "the Materials Project"}, {"formula": "Sr3IrO6", "space_group": "P1", "share_of_atoms": 0.238, "formation_energy_eV_per_atom": -2.394, "structure_is_by_analogy": true}], "energy_above_that_mixture_meV_per_atom": -1}, "notes_on_the_results": {"notes": ["Another state ties with parallel spins, which are shown by convention.", "Through its 9 O, Sr1 shares faces with 5 Sr, 2 Fe and 2 Ir, edges with 4 Sr, and corners with 8 Sr and 1 Fe. Through its 9 O, Sr2 shares faces with 5 Sr, 2 Fe and 2 Ir, edges with 4 Sr, and corners with 8 Sr and 1 Ir. Through its 6 O, Fe shares faces with 8 Sr, and corners with 2 Sr and 4 Ir. Through its 6 O, Ir shares faces with 8 Sr, and corners with 2 Sr and 4 Fe.", "The relaxed crystal is itself among the listed phases, one built by analogy with a form of Sr₄FeRuO₈.", "The magnetic order is undecided, since the lowest states are too close to rank with confidence.", "Occupations of the d shells' natural orbitals, out of 1 for each spin, with U = 2.5 eV on Fe: Fe, majority 1.00 × 3, 0.99, 0.98 and minority 0.27, 0.19, 0.16, 0.12 × 2.", "The electrons with a U may settle in several states, and this is the lowest that a search found in this cell.", "Its Fermi level lies about 0.6 eV below a gap of about 1.0 eV, with 2 holes between them for every 14 atoms.", "Its bands and formation energy have no values with spin–orbit coupling, since the run with it ended with other moments than the run without, which may or may not be the coupling's doing. In r²SCAN+U their gaps are 0.11 eV with it and none without it, on their own k-mesh.", "The crystal comes out as a metal with its U, which suits insulators: a U favours moments, and an order of charges or orbitals that would open a gap can be missed."]}, "run_times": {"relaxation_and_ground_state": ["r²SCAN+U single point, 9 runs (14 atoms): from 11 s (36 k-points, spin-polarised, light settings) to 27 s (144 k-points, spin-polarised, light settings) on 4 vCPUs (AMD EPYC), summing to 2.8 min.", "r²SCAN+U single point, 13 runs (spin-polarised): from 10 s (14 atoms, 192 k-points, light settings) to 7.5 min (56 atoms, 192 k-points) on 16 vCPUs (AMD EPYC), summing to 13 min.", "r²SCAN+U search for the lowest filling of the orbitals, 2 runs (14 atoms, 3×3×3 k-mesh, spin-polarised, light settings): 13 to 23 s each on 4 vCPUs (AMD EPYC).", "r²SCAN+U relaxation, 4 runs (spin-polarised): from 21 s (14 atoms, 200 k-points, 5 steps) to 15 min (56 atoms, 192 k-points, 11 steps) on 16 vCPUs (AMD EPYC), summing to 22 min.", "r²SCAN+U single point with band energies, 2 runs (14 atoms, 768 k-points, spin-polarised): 32 s (bands at 30 k-points) and 48 s (bands at 207 k-points) on 16 vCPUs (AMD EPYC).", "r²SCAN+U single point with density of states (14 atoms, 162 k-points, 1,296-point k-mesh for the density of states, spin-polarised): 14 s on 16 vCPUs (AMD EPYC).", "r²SCAN+U+SOC single point with density of states (14 atoms, 162 k-points, 1,296-point k-mesh for the density of states): 3.6 min on 16 vCPUs (AMD EPYC).", "r²SCAN+U+SOC single point with band energies, 2 runs (14 atoms, 162 k-points): 1.9 min (bands at 19 k-points) and 4.6 min (with a search for the band edges over many further k-points) on 16 vCPUs (AMD EPYC).", "Together these used 13 vCPU-hours."]}}